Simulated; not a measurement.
{"formula": "RhPtGa", "space_group": "Pnma", "property": "magnetic moments under pressure", "method": {"name": "r²SCAN, from cells of slightly less and more volume with the shape and atoms relaxed, at 0 K", "program": "dft", "known_error": "In our tests of r²SCAN on three strongly magnetic metals, the net moment's fall with pressure was within 12% of the measured one in two of them, but three times too small in YFe₂, and in 29 crystals whose d ln m/d ln V was 1 or more, another meta-GGA found no magnetic order in half, and typically differed by a factor of two in the rest."}, "notes": ["The values leave out spin–orbit coupling."], "caution": "The crystal's structure or ground state is in some doubt; see the notes after the results.", "structure": {"cell": {"a": 5.44, "b": 4.054, "c": 7.778}, "sites": [["Rh", "4c", 0.0388, 0.25, 0.216], ["Pt", "4c", 0.1667, 0.25, 0.5682], ["Ga", "4c", 0.1893, 0.25, 0.8965]], "relaxed_in": "r²SCAN", "starting_structure": "a guess, made by putting other elements into another crystal's structure, and relaxing or resizing it with learned potentials"}, "values": {"log_moment_slope_with_log_volume": 2.6, "hydrostatic_bulk_modulus_GPa": 218}, "ground_state": {"method": "r²SCAN", "program": "dft", "energy_above_hull_meV_per_atom": 0, "magnetic_order": "ferromagnetic"}, "notes_on_the_results": {"notes": ["With 2% less and more volume (steps of 0.02 in ln V), and the shape and atoms relaxed, in the same magnetic order, the pressure changes by +4.59 and −4.12 GPa, which is a bulk modulus of 218 GPa. Each 1% of volume changes a by 0.45%, b by 0.27% and c by 0.28%.", "The integral of the spin density's size, which is 0.13 μB per atom, changes by −5.33% when squeezed and by +5.08% when stretched, so d ln m/d ln V is 2.60. The net moment changes by −0.016 and +0.015 μB per formula unit.", "The remaining notes are on the crystal's structure and ground state.", "DFT often gives a metal weak moments that the real one lacks, so this one's may not be real.", "Spin–orbit coupling takes the ground state's density of states at the Fermi level from 0.51 to 0.61 per eV per atom."]}, "run_times": {"this_property": ["r²SCAN relaxation in a fixed cell, 8 runs (12 atoms, 540 k-points, spin-polarised): from 22 s (2 steps) to 65 s (3 steps) on 16 vCPUs, summing to 5.0 min."]}}